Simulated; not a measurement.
{"formula": "Mn2RuGe", "space_group": "F-43m", "property": "altermagnetism and spin splitting", "method": {"name": "r²SCAN", "program": "dft", "known_error": "Its classing of a given order agreed with a second analysis for all 137 antiferromagnets in our tests, so it is as sure as the calculated order and structure."}, "notes": ["In the calculated order, spins are opposed in 3/4 of the Mn1–Mn2 pairs at 2.60 Å. An element's sites are numbered as they come in the structure. The real crystal's pattern can be another.", "The remaining notes are on the crystal's structure and ground state.", "r²SCAN can give a metal moments that are too large, or that the real one lacks, and can choose the wrong order.", "r²SCAN's large moments on Mn made several metals' volumes over 5% too large in our tests."], "caution": "The crystal's structure or ground state is in some doubt; see the notes after the results.", "structure": {"cell": {"a": 6.002}, "sites": [["Mn", "4a", 0, 0, 0], ["Mn", "4c", 0.25, 0.25, 0.25], ["Ru", "4b", 0.5, 0.5, 0.5], ["Ge", "4d", 0.75, 0.75, 0.75]], "relaxed_in": "r²SCAN", "starting_structure": "a calculated one from the Materials Project"}, "values": {"is_altermagnet": false, "largest_spin_moment_within_a_sphere_μB": 3.52}, "ground_state": {"method": "r²SCAN", "program": "dft", "energy_above_hull_meV_per_atom": 35, "magnetic_order": "antiferromagnetic"}, "notes_on_the_results": {"notes": ["It isn't an altermagnet, since a translation takes one spin's atoms to the other's, which makes the two spins' bands the same at every k-point. None of the orders that were searched is one.", "The remaining notes are on the crystal's structure and ground state.", "In its magnetic order, a distortion strains the crystal by up to 0.6% and shifts atoms by up to 0.04 Å, which is averaged out in the structure that is given."]}}